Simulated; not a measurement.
{"formula": "CaLaFe2Ge4", "space_group": "P1", "property": "magnetic ground state among collinear orders", "method": {"name": "r²SCAN", "program": "dft", "known_error": "On metals of V to Ni other than oxides and halides in our tests, it told rightly whether a magnet has a net moment or is an antiferromagnet in 82 of 96, made strong magnets' net moments 14% too large on average, and gave moments to 13 of 22 that have no magnetic order. Its competing phases and elements may have used any of our builds. Put on one zero, their energies agreed within 0.13 meV per atom in nine of ten, but about one magnetic run in fifty ended in another state."}, "notes": ["The moments are spins alone, and a site's is that within a sphere whose radius is about 0.4 of its atom's shortest bond.", "A label such as Fe1 counts that element's sites, in the structure's order.", "r²SCAN puts the magnetic metals Cr, Fe and Co too low in energy beside many of their compounds, so one that has been made can seem unstable, most of all where that element is among its competing phases.", "Plain r²SCAN's moments in the antiferromagnetic metals that we tested were about right where the measured ones are large, but 1 to 2 μB too high where those are about 2 μB or less. Plain r²SCAN also gives moments, small or large, to many metals that have no magnetic order."], "caution": "Some of these results are doubtful; see the notes after them.", "values": {"magnetic_order": "antiferromagnetic", "kind_of_order_is_decided_in_this_method": true, "net_moment_μB_per_formula_unit": 0.0, "site_moments_μB": {"Fe1": [2.37, -2.37], "Fe2": [2.43, -2.43]}, "list_of_orders_from_another_structure_or_filling": [{"order": "spins opposed in half of the Fe1–Fe2 pairs at 3.69 Å, all of the Fe1–Fe1 pairs at 4.38 Å, all of the Fe2–Fe2 pairs at 4.38 Å, none of the Fe1–Fe1 pairs at 4.45 Å and none of the Fe2–Fe2 pairs at 4.45 Å", "energy_meV_per_magnetic_atom": -54}, {"order": "spins opposed in half of the Fe1–Fe2 pairs at 3.69 Å, all of the Fe1–Fe1 pairs at 4.38 Å, all of the Fe2–Fe2 pairs at 4.38 Å, none of the Fe1–Fe1 pairs at 4.45 Å and all of the Fe2–Fe2 pairs at 4.45 Å", "energy_meV_per_magnetic_atom": -41}, {"order": "spins opposed in half of the Fe1–Fe2 pairs at 3.69 Å, none of the Fe1–Fe1 pairs at 4.38 Å, none of the Fe2–Fe2 pairs at 4.38 Å, all of the Fe1–Fe1 pairs at 4.45 Å and all of the Fe2–Fe2 pairs at 4.45 Å", "energy_meV_per_magnetic_atom": -23}, {"order": "the ground state's order (spins opposed in half of the Fe1–Fe2 pairs at 3.69 Å, all of the Fe1–Fe1 pairs at 4.38 Å, all of the Fe2–Fe2 pairs at 4.38 Å, all of the Fe1–Fe1 pairs at 4.45 Å and all of the Fe2–Fe2 pairs at 4.45 Å)", "energy_meV_per_magnetic_atom": -22}, {"order": "spins opposed in all of the Fe1–Fe2 pairs at 3.69 Å, none of the Fe1–Fe1 pairs at 4.38 Å, none of the Fe2–Fe2 pairs at 4.38 Å, none of the Fe1–Fe1 pairs at 4.45 Å and none of the Fe2–Fe2 pairs at 4.45 Å", "energy_meV_per_magnetic_atom": -16.2}, {"order": "parallel spins", "energy_meV_per_magnetic_atom": 0}]}, "structure": {"cell": {"a": 4.284, "b": 4.479, "c": 8.519, "alpha": 75.9, "beta": 89.76, "gamma": 89.16}, "sites": [["Ca", "1a", 0, 0, 0], ["La", "1a", 0.4983, 0.7873, 0.4117], ["Fe", "1a", 0.0309, 0.2671, 0.5864], ["Fe", "1a", 0.4735, 0.5371, 0.8281], ["Ge", "1a", 0.0061, 0.3508, 0.2974], ["Ge", "1a", 0.4927, 0.4349, 0.1153], ["Ge", "1a", 0.5245, 0.1064, 0.7074], ["Ge", "1a", 0.9779, 0.693, 0.7079]], "relaxed_in": "r²SCAN", "starting_structure": "a calculated one from the Open Quantum Materials Database"}, "ground_state": {"method": "r²SCAN", "program": "dft", "energy_above_hull_meV_per_atom": 84}, "notes_on_the_results": {"notes": ["By their coarse meshes of k-points, the list's energies can be several meV off.", "The runs in the list of orders had another structure, spin state or filling of the orbitals than the ground state, so their energies don't measure the coupling of its spins.", "The crystal's relaxation began in space group Amm2 with 8 atoms in the primitive cell, and didn't keep that symmetry.", "Spins are parallel out to 3.26 Å, and opposed in all of the Fe1–Fe2 pairs at 3.53 Å and in all at 3.89 Å. The spins form alternating (−1 1 1) layers, 3.0 Å apart.", "This is the lowest state found from 16 collinear starts. The list's distances and energies, per Fe, are from rougher runs with fewer k-points, on the structure to which parallel spins first relaxed. With the two compared states relaxed and with the full k-points, this state lies 68 meV per Fe below parallel spins. The order that is lowest in the list was relaxed too, and ended clearly higher. The list leaves out further states, from −10.2 up.", "This order ends lower than in the list, after a relaxation that strains the crystal by up to 2.5% and shifts atoms by up to 0.30 Å.", "Parallel spins gain 64 meV per Fe by a distortion that changes the crystal's symmetry, to which an opposed order led, and the comparison allows for that."]}}